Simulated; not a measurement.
{"title": "The resistivity that dilute O adds to OsSi (CsCl type)", "method": "Plane-wave PAW DFT in our DFT code, at 570 eV with a Fermi–Dirac smearing of 0.1 eV. In a small cell of 64 sites, r²SCAN relaxed each defect from one or more shaken starts with no symmetry, and the lowest end was searched for lower electronic and magnetic states in each functional but LAK, which is run without spin, and only where r²SCAN finds no moment. A moment that gains under 0.01 eV is dropped. That form, and up to two within 0.2 eV of it, were then relaxed with their symmetry held in a large cell of 216 sites at the crystal's own lattice, which chose between them. The resistivity is that of a lone defect in the infinite metal, to all orders in the large cell's self-consistent potential (on 3×3×3 k-points), and is averaged over its equivalent sites and orientations. One at.% is one defect for each 100 of the crystal's atoms. At the Si site, a separate search in that small cell began with the guest in holes beside the empty site, or in the place of an unlike neighbour that had moved onto it. A few of its lowest new ends were further starts, and were ranked in the large cell too. One is taken if it's lower by about 0.02 eV or more. At the Si site, a lower form of another sort, with the guest well off that site or a host atom off its own, is given separately, as a pair. Its gain is from the final runs, while the energies of the next lowest ends are the relaxations', so the two can differ. PBEsol, RPBE and LAK take the same structure, scaled to their own volume of the crystal. It's the cold, dilute limit, with no phonons, clusters or Kondo effect, and with no spin–orbit coupling unless that is named.", "our tests": "In our r²SCAN tests on about ten symmetric defects in six good metals, a denser mesh or a smearing of 0.04 eV changed the resistivity by at most 2%, and a cell of half the size by at most 4% (or 5% for one very weak scatterer). On 28 impurities' places, about twice as many fresh starts of the same kinds found nothing lower by more than about 0.01 eV, but other kinds of start often did. The functionals' spread is no bound on the error. Every guest between the sites also had a separate search, which began with it in a host atom's place. That found a lower form for about one in twelve, all in compounds, and their records give that form or tell of it. About half of all the guests between the sites also had a wider search in VASP, which led to a form lower than ours for about 4% of them, so some of the rest probably have one too. Where H, B, C, N, O, F, P, S, Cl or Ar stands for a host atom, it was also searched from farther off that site. That found a lower form or pair at about one site in five, as their records say. Other guests had that search only in a few roomy hosts. About 600 of the searched sites also had a wider search in VASP, which led to a still lower form or pair at about 4% of them, so some of the rest probably have one too.", "lab check": "This method passed its lab check on elemental metals. The main method differed from the measured residual resistivities of 67 solutes and vacancies, in 12 elemental metals, by 30% on average, where our limit for passing is 35%. The 6 vacancies were off by a factor of 1.6 on average (5 too high), and the 12 solutes in cobalt by a factor of 1.6 on average (11 too low). The worst was a magnetic solute, too low by a factor of 4.9 in r²SCAN, but within a quarter in three other functionals. The main method differed from 6 less certain values, among them Ru's only two, by a factor of 2.3 on average. We found no measurement for Rh, Ir or a compound.", "host": {"formula": "OsSi", "structure": "CsCl type", "space group": "Pm-3m (221)", "a, b and c in r²SCAN, Å": [2.936, 2.936, 2.936]}, "defects": [{"defect": "O between the sites", "the added resistivity in the dilute limit, in µΩ·cm per at.%, as a mean over directions": {"r²SCAN": 25.7, "PBEsol": 25.1, "RPBE": 24.1, "LAK": 26.0}, "the methods' range, as % of their mean": 8, "that resistivity from the small cell, in r²SCAN": {"relaxed": 23.6, "relaxed, with spin–orbit coupling": 37.6}, "the relaxed defect, in r²SCAN": {"nearest atoms' distances from it, Å (and those of their sites in the perfect crystal)": ["2 Si at 1.80 (1.67)", "2 Os at 1.98 (1.62)"], "largest move of a host atom, Å": 0.37, "swelling of the crystal at a fixed number of sites, Å³, from the stress": 12.1, "Bader charge, e": -1.54, "host atoms' median Bader charges, e": {"Si": 1.09, "Os": -1.09}}, "search": {"starts": 5, "of which ended in this form": 5}, "doubts": ["Some of these results are doubtful; see the notes after them."], "notes_on_the_results": {"doubts": ["Spin–orbit coupling, which these values lack, raises the small cell's by 59%."]}}, {"defect": "O on the Si site", "the added resistivity in the dilute limit, in µΩ·cm per at.%, as a mean over directions": {"r²SCAN": 12.7, "PBEsol": 12.2, "RPBE": 12.0, "LAK": 13.3}, "the methods' range, as % of their mean": 10, "that resistivity from the small cell, in r²SCAN": {"relaxed": 11.6, "with the host's atoms left on their sites": 30.3, "relaxed, with spin–orbit coupling": 18.3}, "the relaxed defect, in r²SCAN": {"nearest atoms' distances from it, Å (and those of their sites in the perfect crystal)": ["2 Os at 2.02 (2.12)"], "largest move of a host atom, Å": 0.11, "distance from the site's middle, Å": 0.54, "swelling of the crystal at a fixed number of sites, Å³, from the stress": -0.9, "Bader charge, e": -0.9, "host atoms' median Bader charges, e": {"Si": 1.09, "Os": -1.09}}, "search": {"starts": 6, "of which ended in this form": 4, "next lowest ends, in r²SCAN": [{"eV higher, in the small cell": 3.34, "nearest atoms": {"Si": 1, "Os": 3}, "shortest distance, Å": 1.75}]}, "doubts": ["Some of these results are doubtful; see the notes after them."], "notes_on_the_results": {"doubts": ["Spin–orbit coupling, which these values lack, raises the small cell's by 58%.", "In r²SCAN it's only metastable, since the same atoms are 0.32 eV lower as a pair: O bound to a vacancy on the Si site. But that pair is the higher in PBEsol."]}}, {"defect": "O bound to a vacancy on the Os site", "the added resistivity in the dilute limit, in µΩ·cm per at.%, as a mean over directions": {"r²SCAN": 11.1, "PBEsol": 10.6, "RPBE": 10.4, "LAK": 12.1}, "the methods' range, as % of their mean": 15, "that resistivity from the small cell, in r²SCAN": {"relaxed": 14.1, "with the host's atoms left on their sites": 15.7, "relaxed, with spin–orbit coupling": 23.3}, "the relaxed defect, in r²SCAN": {"nearest atoms' distances from it, Å (and those of their sites in the perfect crystal)": ["2 Si at 1.77 (1.86)", "1 Os at 2.11 (1.92)"], "largest move of a host atom, Å": 0.2, "distance from the site's middle, Å": 1.14, "swelling of the crystal at a fixed number of sites, Å³, from the stress": -0.5, "Bader charge, e": -1.58, "host atoms' median Bader charges, e": {"Si": 1.09, "Os": -1.09}}, "search": {"starts": 6, "of which ended in this form": 6}, "doubts": ["Some of these results are doubtful; see the notes after them."], "notes_on_the_results": {"doubts": ["The small cell's value is 27% higher, so the large one's may not have converged.", "Spin–orbit coupling, which these values lack, raises the small cell's by 65%."]}}], "lower pairs": [{"defect": "O bound to a vacancy on the Si site", "the added resistivity in the dilute limit, in µΩ·cm per at.%, as a mean over directions": {"r²SCAN": 47.2, "PBEsol": 46.2, "RPBE": 43.3, "LAK": 49.6}, "the methods' range, as % of their mean": 14, "its energy less that of O on the Si site, which has the same atoms, eV": {"r²SCAN": -0.32, "PBEsol": 0.12, "RPBE": -0.07}, "that resistivity from the small cell, in r²SCAN": {"relaxed": 47.3, "relaxed, with spin–orbit coupling": 75.1}, "the relaxed defect, in r²SCAN": {"nearest atoms' distances from it, Å (and those of their sites in the perfect crystal)": ["1 Si at 1.67 (1.31)"], "largest move of a host atom, Å": 0.35, "distance from the site's middle, Å": 1.62, "swelling of the crystal at a fixed number of sites, Å³, from the stress": 3.6, "Bader charge, e": -1.41, "host atoms' median Bader charges, e": {"Si": 1.1, "Os": -1.09}}, "search": {"starts": 7, "of which ended in this form": 1, "next lowest ends, in r²SCAN": [{"eV higher, in the large cell": 0.37, "nearest atoms": {"Os": 2}, "shortest distance, Å": 2.02}]}, "doubts": ["Some of these results are doubtful; see the notes after them."], "notes_on_the_results": {"doubts": ["Spin–orbit coupling, which these values lack, raises the small cell's by 59%."]}}], "where it sits": {"about": "Each place's energy over the lowest one's, in eV, with any host atom that it replaces returned to the crystal. Vibrations are left out, and this doesn't say how much dissolves. The energies depend on the host's chemical potentials, and are given at the two outer bounds, where one of its own point defects costs nothing. A compound that forms a second phase first can stop an eV or more short of either. A functional is left out if those defects lack it, or if in it they would form by themselves. A place that is lowest at both bounds is lowest at any composition, and otherwise these don't settle it. The host's own defects that set the bounds are from separate runs, with a smearing of 0.03 eV. From the small cell to the large one, the difference between the host's two chemical potentials moves in r²SCAN by about 0.9 eV at the bound that is rich in Os and 0.4 eV at the bound that is rich in Si, so these energies may not have converged.", "at the bound that is rich in Os": {"between the sites": {"r²SCAN": 1.34, "PBEsol": 1.04, "RPBE": 0.97}, "on the Si site": {"PBEsol": 0.0}, "bound to a vacancy on the Os site": {"r²SCAN": 0.0, "PBEsol": 0.39}, "bound to a vacancy on the Si site": {"RPBE": 0.0}}, "at the bound that is rich in Si": {"between the sites": {"r²SCAN": 2.94, "PBEsol": 2.84, "RPBE": 2.71}, "on the Si site": {"r²SCAN": 3.8, "PBEsol": 3.98, "RPBE": 3.62}, "bound to a vacancy on the Os site": {"r²SCAN": 0.0, "PBEsol": 0.0, "RPBE": 0.0}, "bound to a vacancy on the Si site": {"r²SCAN": 3.48, "PBEsol": 4.1, "RPBE": 3.54}}, "halfway between those": {"between the sites": {"r²SCAN": 2.14, "PBEsol": 1.75, "RPBE": 1.8}, "on the Si site": {"r²SCAN": 2.2, "PBEsol": 1.8, "RPBE": 1.81}, "bound to a vacancy on the Os site": {"r²SCAN": 0.0, "PBEsol": 0.0, "RPBE": 0.0}, "bound to a vacancy on the Si site": {"r²SCAN": 1.88, "PBEsol": 1.92, "RPBE": 1.73}}}, "series": ["The resistivity of O between the sites in conductors for wiring", "The resistivity of foreign atoms between the sites of OsSi (CsCl type)", "The resistivity of O in place of an atom in conductors for wiring", "The resistivity of foreign atoms on the Si site of OsSi (CsCl type)", "The resistivity of foreign atoms on the Os site of OsSi (CsCl type)", "The resistivity of O paired with a vacancy or a displaced atom in conductors for wiring"], "structures, in r²SCAN": {"crystal": {"primitive vectors, Å": [[2.936, 0.0, 0.0], [0.0, 2.936, 0.0], [0.0, 0.0, 2.936]], "atoms, Å": ["Si 0 0 0", "Os 1.468 1.468 1.468"], "supercell, in primitive vectors": [[3, 3, 3], [-3, 3, -3], [-3, 3, 3]]}, "O between the sites": {"place in the crystal, Å": [0.0, 0.793, 1.468], "nearest atoms, from there": ["O 0 0 0", "Si 0 -0.914 1.546", "Si 0 -0.914 -1.546", "Os 1.831 0.748 0", "Os -1.831 0.748 0", "Si 0 2.208 -1.506", "Si 0 2.208 1.506", "Os -1.534 -2.312 0", "Os 1.534 -2.312 0", "Os 1.471 0.665 2.888", "Os 1.471 0.665 -2.888", "Os -1.471 0.665 2.888", "Os -1.471 0.665 -2.888", "Si 2.993 -0.804 1.478", "Si 2.993 -0.804 -1.478", "Si -2.993 -0.804 1.478", "Si -2.993 -0.804 -1.478", "Os -1.47 3.621 0", "Os 1.47 3.621 0", "Os -1.479 -2.275 2.934", "Os 1.479 -2.275 2.934", "Os 1.479 -2.275 -2.934", "Os -1.479 -2.275 -2.934", "Si 3.011 2.179 -1.477", "Si -3.011 2.179 -1.477", "Si -3.011 2.179 1.477", "Si 3.011 2.179 1.477"]}, "O on the Si site": {"place in the crystal, Å": [0.0, 0.0, 0.0], "nearest atoms, from there": ["O 0 0.382 0.382", "Os 1.415 1.399 1.399", "Os -1.415 1.399 1.399", "Os 1.504 -1.498 -1.498", "Os -1.504 -1.498 -1.498", "Os 1.511 1.525 -1.52", "Os -1.511 -1.52 1.525", "Os 1.511 -1.52 1.525", "Os -1.511 1.525 -1.52", "Si 0 -0.006 -2.848", "Si 0 -2.848 -0.006", "Si 2.894 -0.034 -0.034", "Si -2.894 -0.034 -0.034", "Si 0 -0.074 2.978", "Si 0 2.978 -0.074", "Si 0 -2.93 -2.93", "Si 2.928 -2.935 0.004", "Si 2.928 0.004 -2.935", "Si -2.928 -2.935 0.004", "Si -2.928 0.004 -2.935", "Si 2.938 -0.002 2.937", "Si 2.938 2.937 -0.002", "Si -2.938 2.937 -0.002", "Si -2.938 -0.002 2.937", "Si 0 2.937 -2.947", "Si 0 -2.947 2.937", "Si 0 2.947 2.947"]}, "O bound to a vacancy on the Os site": {"place in the crystal, Å": [1.468, 1.468, 1.468], "nearest atoms, from there": ["O 0.408 1.059 0", "Si -1.353 -1.349 1.365", "Si -1.353 -1.349 -1.365", "Si 1.443 1.328 -1.416", "Si 1.443 1.328 1.416", "Si 1.417 -1.41 1.394", "Si 1.417 -1.41 -1.394", "Si -1.521 1.444 -1.51", "Si -1.521 1.444 1.51", "Os 0.015 -2.893 0", "Os -2.898 0.011 0", "Os -0.006 -0.022 2.948", "Os -0.006 -0.022 -2.948", "Os 3.06 -0.073 0", "Os -0.063 3.113 0", "Os 2.906 2.919 0", "Os 0.008 2.922 -2.91", "Os 0.008 2.922 2.91", "Os -2.928 -2.926 0", "Os 0.004 -2.945 2.942", "Os 0.004 -2.945 -2.942", "Os 2.95 0 2.943", "Os 2.95 0 -2.943", "Os -2.952 0.001 2.953", "Os -2.952 0.001 -2.953", "Os -2.967 2.945 0", "Os 2.961 -2.972 0"]}, "O bound to a vacancy on the Si site": {"place of the site that lost its atom, Å": [0.0, 0.0, 0.0], "nearest atoms, from there": ["O -1.623 0 0", "Os 1.498 1.496 -1.496", "Os 1.498 1.496 1.496", "Os 1.498 -1.496 1.496", "Os 1.498 -1.496 -1.496", "Os -1.43 -1.578 1.578", "Os -1.43 -1.578 -1.578", "Os -1.43 1.578 -1.578", "Os -1.43 1.578 1.578", "Si 2.836 0 0", "Si 0.049 0 2.879", "Si 0.049 0 -2.879", "Si 0.049 2.879 0", "Si 0.049 -2.879 0", "Si -3.288 0 0", "Si 2.932 -2.924 0", "Si 2.932 0 2.924", "Si 2.932 0 -2.924", "Si 2.932 2.924 0", "Si -2.916 2.962 0", "Si -2.916 -2.962 0", "Si -2.916 0 2.962", "Si -2.916 0 -2.962", "Si 0 2.95 -2.95", "Si 0 2.95 2.95", "Si 0 -2.95 2.95", "Si 0 -2.95 -2.95"]}}, "run_times": ["r²SCAN relaxation of the perfect crystal in our DFT code (2 atoms): 9 s on 8 vCPUs (AMD EPYC).", "r²SCAN relaxations from several starts, without symmetry, in our DFT code, 4 runs (64 to 65 atoms): 800 to 1,647 s each on 16 vCPUs (AMD EPYC, AMD EPYC 9R45, Intel Xeon).", "r²SCAN search for lower electronic states in our DFT code, 4 runs (64 to 65 atoms): 338 to 591 s each on 16 vCPUs (AMD EPYC, Intel Xeon, Intel Xeon 6975P-C, Intel Xeon Platinum 8488C).", "PBEsol stresses of the perfect crystal, for its volume, in our DFT code (2 atoms): 15 s on 8 vCPUs (AMD EPYC).", "PBEsol search for lower electronic states in our DFT code, 4 runs (64 to 65 atoms): 127 to 647 s each on 16 vCPUs (AMD EPYC, Intel Xeon, Intel Xeon 6975P-C).", "RPBE stresses of the perfect crystal, for its volume, in our DFT code (2 atoms): 14 s on 8 vCPUs (AMD EPYC).", "RPBE search for lower electronic states in our DFT code, 4 runs (64 to 65 atoms): 141 to 383 s each on 16 vCPUs (AMD EPYC, AMD EPYC 9755, Intel Xeon, Intel Xeon Platinum 8488C).", "r²SCAN relaxation in our DFT code, 4 runs (216 to 217 atoms): 471 to 686 s each on 16 vCPUs (AMD EPYC, Intel Xeon, Intel Xeon 6975P-C).", "r²SCAN residual resistivity in our DFT code, 10 runs (64 to 217 atoms): 93 to 879 s each on 16 vCPUs (AMD EPYC, AMD EPYC 9755, AMD EPYC 9R45, Intel Xeon, Intel Xeon 6975P-C).", "PBEsol residual resistivity in our DFT code, 4 runs (216 to 217 atoms): 296 to 1,441 s each on 16 vCPUs (AMD EPYC, AMD EPYC 9755, AMD EPYC 9R45, Intel Xeon).", "RPBE residual resistivity in our DFT code, 4 runs (216 to 217 atoms): 284 to 723 s each on 16 vCPUs (AMD EPYC, Intel Xeon, Intel Xeon 6975P-C).", "LAK stresses of the perfect crystal, for its volume, in our DFT code (2 atoms): 14 s on 8 vCPUs (AMD EPYC).", "LAK residual resistivity in our DFT code, 3 runs (216 to 217 atoms): 335 to 1,054 s each on 16 vCPUs (AMD EPYC, Intel Xeon, Intel Xeon 6975P-C).", "r²SCAN+SOC residual resistivity in our DFT code, 4 runs (64 to 65 atoms): 607 to 2,049 s each on 16 vCPUs (AMD EPYC, AMD EPYC 9755, Intel Xeon, Intel Xeon 6975P-C).", "r²SCAN single point on the perfect supercell in our DFT code, 2 runs (64 to 216 atoms): 14 to 44 s each on 16 vCPUs (AMD EPYC, Intel Xeon 6975P-C).", "PBEsol single point on the perfect supercell in our DFT code (216 atoms): 27 s on 16 vCPUs (AMD EPYC).", "RPBE single point on the perfect supercell in our DFT code (216 atoms): 22 s on 16 vCPUs (AMD EPYC 9R45).", "r²SCAN stresses of the perfect crystal, for its volume, in our DFT code (2 atoms): 15 s on 8 vCPUs (AMD EPYC).", "LAK residual resistivity in our DFT code, in which at least one calculation stopped for want of memory: 405 s on 16 vCPUs (AMD EPYC 9R45).", "LAK residual resistivity in our DFT code (216 atoms): 29 s on one H100."]}